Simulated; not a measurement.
{"formula": "Ni5Al", "space_group": "Cmmm", "property": "relaxed structure and formation energy", "method": {"name": "r²SCAN", "program": "dft", "known_error": "On magnetic metals in our tests, it missed measured formation enthalpies by 0.08 eV per atom and volumes by 2% on average. Its competing phases and elements may have used one too. Put on one zero, their energies agreed within 0.13 meV per atom in nine of ten, but about one magnetic run in fifty ended in another state."}, "notes": ["A learned potential took the relaxation's first steps, and DFT finished it. No distortion of lower symmetry was looked for, except any that an order of spins or orbitals brings, so the crystal may be unstable against one.", "The hull is built from a list of measured and predicted phases of these elements, in the same method. Most of those were relaxed by a learned potential and then loosely by DFT, which in a few left the potential's cell as it was.", "In our tests the cohesive energies of 22 transition metals missed by 0.4 eV per atom on average, and a compound carries its elements' errors in proportion.", "The states at the Fermi level are averaged over about 0.1 eV.", "A label such as Ni1 counts that element's sites, in the structure's order.", "The formation energy is relative to ferromagnetic fcc Ni and fcc Al.", "r²SCAN can give a metal moments that are too large, or that the real one lacks, and can choose the wrong order."], "caution": "Some of these results are doubtful; see the notes after them.", "values": {"formation_energy_eV_per_atom": -0.265, "energy_above_hull_meV_per_atom": 17, "cohesive_energy_eV_per_atom": 4.74, "band_gap_eV": 0.0, "states_at_fermi_level_per_eV_per_atom": 0.65, "unenhanced_sommerfeld_coefficient_mJ_per_K2_per_mol_of_atoms": 1.54, "density_g_per_cm3": 8.2, "volume_Å3_per_atom": 10.81, "magnetic_order": "ferromagnetic", "kind_of_order_is_decided_in_this_method": true, "net_moment_μB_per_formula_unit": 2.15, "dimensions_of_bonding": 3, "is_polar": false, "nearest_neighbours_Å": {"Ni–Ni": 2.45, "Ni–Al": 2.49}, "neighbours": {"Ni1": "8 Ni (4 at 2.48 and 4 at 2.50 Å) and 4 Al at 2.49 Å [cuboctahedron]", "Ni2": "10 Ni (4 at 2.45, 4 at 2.49 and 2 at 2.50 Å) and 2 Al at 2.49 Å [cuboctahedron]", "Ni3": "10 Ni at 2.45 to 2.49 Å and 2 Al at 2.49 Å [cuboctahedron]", "Al": "12 Ni at 2.49 Å [cuboctahedron]"}, "shortest_distances_of_other_pairs_Å": {"Al–Al": 3.51}, "lowest_mixture_of_other_formulas": [{"formula": "Ni3Al", "space_group": "Pm-3m", "share_of_atoms": 0.667, "formation_energy_eV_per_atom": -0.424, "structure_is_from": "the Materials Project"}, {"formula": "Ni", "share_of_atoms": 0.333}], "energy_above_that_mixture_meV_per_atom": 17}, "structure": {"cell": {"a": 3.527, "b": 10.493, "c": 3.506}, "sites": [["Ni", "2a", 0, 0, 0], ["Ni", "4i", 0, 0.3309, 0], ["Ni", "4j", 0, 0.1672, 0.5], ["Al", "2c", 0.5, 0, 0.5]], "relaxed_in": "r²SCAN", "before_relaxation": {"source": "a calculated one from the Alexandria database", "space_group": "Cmmm", "cell": {"a": 3.551, "b": 10.621, "c": 3.546}, "sites": [["Ni", "2a", 0, 0, 0], ["Ni", "4i", 0, 0.3311, 0], ["Ni", "4j", 0, 0.1673, 0.5], ["Al", "2c", 0.5, 0, 0.5]]}}, "notes_on_the_results": {"notes": ["Learned potentials relaxed some other structures of this formula and put them higher, and DFT didn't calculate them, so one may still be lower. The nearest is in space group Pnma, and is estimated to lie about 45 meV per atom higher.", "The relaxed crystal is itself among the listed phases, one from Alexandria."]}, "run_times": {"relaxation_and_ground_state": ["The learned potential PET-OMat, first guess at the structure, which DFT may not use (6 atoms): 12 s on 4 vCPUs (AMD EPYC).", "r²SCAN single point, 10 runs: from 9 s (6 atoms, 160 k-points, spin-polarised) to 29 s (6 atoms, 1,344 k-points, spin-polarised) on 4 vCPUs (AMD EPYC), summing to 2.7 min.", "r²SCAN single point, 18 runs (12 atoms, spin-polarised): from 7 s (336 k-points, light settings) to 22 s (378 k-points, light settings) on 16 vCPUs (AMD EPYC), summing to 4.2 min.", "r²SCAN relaxation, 3 runs (spin-polarised): from 8 s (6 atoms, 576 k-points, 5 steps) to 14 s (12 atoms, 324 k-points, 6 steps) on 16 vCPUs (AMD EPYC), summing to 35 s.", "r²SCAN single point, 5 runs (6 atoms, 672 k-points, spin-polarised, light settings): 28 s to 3.1 min each on 4 vCPUs (AMD EPYC), summing to 5.8 min.", "r²SCAN single point with band energies (6 atoms, 1,344 k-points, bands at 532 k-points, spin-polarised): 16 s on 16 vCPUs (AMD EPYC).", "Together these used 1.9 vCPU-hours."]}}